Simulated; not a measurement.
{"material": "amorphous SiO₂/largely crystalline HfO₂ with an oxide layer of 75% Pb and 25% Sm", "family": "dipole layers between amorphous silica and largely crystalline hafnia", "design": {"dopant": "Pb", "codopant": "Sm", "share": 25}, "added_cations_1e14_per_cm2": {"Pb": 5.44, "Sm": 1.81}, "method": "Learned potentials made this structure. NEP89 quenched the two films, and PET-MAD relaxed them, and then, with every mass set to 25 u, melted the middle of the stack at 5000 K, held it at 3200 K for 4.5 ps, cooled it to 1400 K in 9 ps and then to 100 K, and relaxed it. r²SCAN in our DFT code at 500 eV (PAW, Γ point, dipole correction) then relaxed it for up to 12 steps, towards 0.12 eV/Å. Atoms tagged 0 stayed where the potentials put them, and those tagged 2 moved as one body. The undoped stacks' and crystalline oxides' values were calculated beforehand in our DFT code, with the same PAW files. A threshold shift is the vacuum step of a blank, which is the same stack with a layer of HfO₂, less this stack's. The learned potential is poor for open 4f shells, so it melted Y in place of Sm, and only the DFT relaxation tells the two apart. There Sm is trivalent, with its 4f electrons held in the core, so their levels are left out of the gap.", "check_against_measurements": "This method missed its check: for six elements, differences between mean shifts were 0.32 V off, where 0.25 was allowed and predicting no change gives 0.44. That supports a large change's direction, and not its size. The other quantities are unchecked. No measured shift was compared for Pb. No measured shift was compared for Sm.", "limits": "There is no silicon channel, gate metal or fixed charge, and the layer was put at the interface by hand. The potentials have no explicit long-range electrostatics. PET-MAD's energies favour large dipoles more than r²SCAN's do, so it probably exaggerates differences between layers. The slab's free faces can set its gap. The melt's height is fixed by an assumed volume for each oxide, which the added thickness mostly repeats.", "note": "This is one small glass. Its step scatters from glass to glass by 0.6 to 1.2 V, depending on the layer, so only the mean of many is a prediction. A state's shares are as our DFT code divides it among the atoms, and another division would give other shares.", "caution": "Some of these results are doubtful; see the notes after them.", "zero_of_the_shifts": "The blank only adds HfO₂ to HfO₂, which should shift nothing, yet its vacuum step lies 0.26 ± 0.05 V from that of the stack with no layer, for an unknown cause. So the zero of these shifts is unsure by about that much, and those from the blank were mostly more negative than the measured ones.", "threshold_shift_of_all_cells_V": {"mean": -0.701, "standard_error": 0.072, "cells": 126, "mean_from_the_stack_with_no_layer": -0.436}, "r2SCAN": {"vacuum_step_hafnia_less_silica_eV": -0.323, "slab_gap_eV": 2.689, "highest_filled_state_shares": {"O": 0.75, "Si": 0.03, "Hf": 0.0, "Sm": 0.0, "Pb": 0.22}, "lowest_empty_state_shares": {"O": 0.51, "Si": 0.48, "Hf": 0.0, "Sm": 0.0, "Pb": 0.01}, "threshold_shift_V": -0.848, "largest_force_left_eV_per_angstrom": 0.1, "dopants": {"Pb": {"effective_coordination_number": 3.43, "oxygen_bond_angstrom": 2.338, "share_of_its_oxygens_on_Si": 0.41, "share_of_its_oxygens_on_Hf": 0.53}, "Sm": {"effective_coordination_number": 5.26, "oxygen_bond_angstrom": 2.327, "share_of_its_oxygens_on_Si": 0.5, "share_of_its_oxygens_on_Hf": 0.5}}, "Si_O_Si_bridges": 42, "oxygens_on_one_Si": 11, "O_O_bonds": 0}, "structure_from_the_learned_potentials": {"cell_angstrom": [10.5, 10.5, 30.0], "elements": "O O O O O Si Si O O O O O O O Si O O Si O O O Si Si Si Si O O Si O O O Si O Si O O O O O O O Si O O O Si O Si O O Si Si O O Si O Si O O Si Si O O O Si O Si O O Si O Si Hf Hf Hf Hf Hf O O O O Hf O O Hf O Hf Hf Hf O O O O Hf O Hf O O O O O O O O O O O O O O O Hf Hf O Hf O Hf O O O Hf O Hf O O O O Hf O Hf O Hf Hf Hf O O O O O O O O O Hf Sm O Pb Pb O Pb Pb Pb O O O O Pb O O Sm O", "tags": "11101111001111100001111010001011000001101101100001000001001011000110000121212121212221212211122211122221221121121221221211112211111121221221221111111111111111111", "positions_angstrom": [[3.328, 7.285, 13.472], [2.554, 8.265, 11.016], [2.007, 4.866, 10.347], [6.349, 4.383, 5.968], [7.106, 9.07, 9.365], [2.149, 7.928, 12.608], [1.155, 5.21, 11.707], [1.809, 4.239, 12.869], [3.03, 7.819, 6.321], [0.044, 4.913, 8.699], [10.101, 4.807, 11.566], [0.015, 2.335, 12.254], [7.653, 8.077, 11.846], [5.759, 4.618, 12.246], [3.357, 1.064, 11.13], [4.617, 9.996, 6.489], [5.6, 1.878, 5.975], [1.66, 4.864, 8.755], [2.139, 3.711, 7.723], [1.427, 9.14, 13.4], [7.198, 0.151, 11.491], [5.914, 0.411, 12.519], [2.54, 9.138, 9.676], [7.954, 4.515, 6.233], [3.997, 4.567, 17.092], [3.749, 8.804, 8.67], [10.024, 2.492, 7.654], [2.183, 3.877, 6.102], [6.41, 2.854, 10.277], [4.959, 3.397, 8.048], [2.544, 1.72, 12.355], [9.44, 3.329, 11.553], [3.728, 3.622, 5.672], [8.817, 10.15, 6.369], [9.662, 0.844, 5.637], [1.021, 2.878, 5.507], [1.15, 9.013, 8.667], [5.86, 2.019, 12.766], [6.4, 6.526, 9.523], [2.187, 6.271, 8.16], [8.045, 3.301, 12.31], [6.46, 3.26, 11.874], [5.723, 0.973, 8.447], [9.472, 9.517, 10.524], [2.372, 0.172, 10.165], [6.803, 7.678, 8.52], [1.872, 5.429, 5.693], [10.202, 9.527, 9.151], [5.679, 7.827, 7.35], [4.518, 0.082, 11.692], [5.149, 3.364, 6.42], [10.038, 2.383, 6.026], [9.385, 9.998, 7.87], [8.171, 4.303, 7.848], [5.798, 0.552, 6.865], [3.946, 2.175, 10.122], [9.48, 3.697, 8.596], [8.848, 3.365, 5.486], [6.044, 10.013, 13.824], [4.233, 8.568, 7.155], [7.76, 9.292, 10.826], [9.233, 2.954, 9.995], [7.244, 10.468, 6.485], [8.555, 5.945, 5.716], [9.135, 7.288, 6.435], [1.099, 6.695, 12.288], [5.295, 2.351, 9.232], [8.223, 7.359, 7.794], [0.26, 7.228, 6.613], [1.817, 6.752, 6.648], [8.934, 8.699, 5.634], [1.401, 2.611, 13.068], [0.982, 1.344, 24.077], [2.552, 6.812, 19.102], [3.577, 3.094, 22.992], [10.36, 8.177, 20.352], [8.825, 6.594, 22.969], [1.161, 3.264, 20.5], [2.46, 4.843, 22.697], [9.78, 1.953, 18.559], [7.705, 4.845, 22.685], [2.801, 10.036, 18.555], [4.948, 3.098, 24.466], [7.39, 10.089, 24.502], [6.242, 1.343, 24.089], [1.59, 0.726, 19.474], [3.578, 6.596, 22.99], [8.11, 3.193, 18.768], [8.823, 10.094, 22.968], [2.134, 3.092, 24.514], [1.45, 6.167, 17.576], [1.086, 6.405, 20.462], [10.427, 7.729, 15.71], [6.242, 4.844, 24.086], [10.192, 3.094, 24.444], [0.986, 4.842, 24.079], [10.027, 0.343, 15.597], [6.424, 10.118, 20.513], [4.362, 3.085, 20.78], [4.987, 1.35, 22.507], [4.987, 8.344, 22.506], [7.391, 6.594, 24.5], [2.132, 6.595, 24.506], [4.334, 0.844, 18.461], [7.706, 8.344, 22.682], [10.234, 1.348, 22.488], [2.18, 9.825, 16.668], [8.983, 3.137, 20.8], [10.235, 8.348, 22.489], [9.005, 6.583, 20.863], [5.424, 3.839, 16.841], [6.244, 8.342, 24.084], [9.982, 6.307, 17.033], [7.39, 3.095, 24.502], [0.986, 8.345, 24.077], [3.96, 5.216, 18.624], [3.575, 10.097, 22.989], [4.946, 10.097, 24.461], [3.857, 5.768, 15.977], [2.131, 10.095, 24.51], [5.295, 8.415, 20.337], [1.498, 8.582, 19.317], [5.103, 1.193, 20.31], [9.488, 10.063, 20.65], [10.193, 6.595, 24.444], [4.946, 6.596, 24.466], [9.416, 4.933, 18.741], [7.705, 6.515, 19.144], [3.755, 6.563, 20.84], [5.063, 4.961, 20.388], [6.274, 6.638, 20.679], [10.451, 4.758, 20.472], [8.823, 3.095, 22.969], [0.125, 1.564, 20.344], [2.459, 1.347, 22.694], [10.234, 4.843, 22.491], [7.9, 6.202, 17.046], [2.461, 8.348, 22.696], [4.985, 4.849, 22.506], [3.852, 10.069, 20.803], [10.19, 10.1, 24.443], [7.706, 1.344, 22.691], [10.312, 4.667, 15.894], [0.8, 9.437, 15.324], [1.879, 4.847, 15.263], [9.417, 7.742, 18.632], [4.506, 7.913, 15.312], [7.824, 8.604, 14.096], [6.664, 1.853, 19.072], [7.033, 4.975, 15.342], [5.832, 1.673, 16.783], [5.521, 6.711, 11.579], [1.267, 2.565, 14.646], [6.346, 7.035, 14.461], [2.737, 3.613, 16.766], [6.75, 4.647, 19.286], [7.949, 10.061, 18.775], [6.678, 8.194, 18.782], [3.964, 8.273, 18.746], [10.19, 2.347, 16.356], [8.085, 2.884, 16.788]]}, "structure_after_r2SCAN": {"cell_angstrom": [10.5, 10.5, 30.0], "elements": "O O O O O Si Si O O O O O O O Si O O Si O O O Si Si Si Si O O Si O O O Si O Si O O O O O O O Si O O O Si O Si O O Si Si O O Si O Si O O Si Si O O O Si O Si O O Si O Si Hf Hf Hf Hf Hf O O O O Hf O O Hf O Hf Hf Hf O O O O Hf O Hf O O O O O O O O O O O O O O O Hf Hf O Hf O Hf O O O Hf O Hf O O O O Hf O Hf O Hf Hf Hf O O O O O O O O O Hf Sm O Pb Pb O Pb Pb Pb O O O O Pb O O Sm O", "tags": "11101111001111100001111010001011000001101101100001000001001011000110000121212121212221212211122211122221221121121221221211112211111121221221221111111111111111111", "positions_angstrom": [[3.192, 7.072, 13.526], [2.642, 8.123, 10.965], [2.015, 4.834, 10.321], [6.349, 4.383, 5.968], [7.108, 9.075, 9.349], [2.154, 7.815, 12.541], [1.116, 5.158, 11.651], [1.835, 4.177, 12.738], [3.03, 7.819, 6.321], [0.044, 4.913, 8.699], [10.066, 4.742, 11.545], [0.077, 2.268, 12.178], [7.694, 8.057, 11.804], [5.835, 4.586, 12.264], [3.4, 0.985, 11.084], [4.617, 9.996, 6.489], [5.6, 1.878, 5.975], [1.66, 4.864, 8.755], [2.139, 3.711, 7.723], [1.503, 9.121, 13.212], [7.227, 0.145, 11.476], [5.935, 0.364, 12.492], [2.54, 9.073, 9.679], [7.954, 4.515, 6.233], [4.188, 4.378, 16.91], [3.749, 8.804, 8.67], [10.024, 2.492, 7.654], [2.183, 3.877, 6.102], [6.399, 2.84, 10.277], [4.959, 3.397, 8.048], [2.621, 1.658, 12.3], [9.453, 3.242, 11.532], [3.728, 3.622, 5.672], [8.817, 10.15, 6.369], [9.662, 0.844, 5.637], [1.021, 2.878, 5.507], [1.15, 9.013, 8.667], [5.838, 1.971, 12.75], [6.401, 6.535, 9.532], [2.187, 6.271, 8.16], [8.069, 3.162, 12.306], [6.48, 3.205, 11.881], [5.723, 0.973, 8.447], [9.468, 9.539, 10.517], [2.368, 0.091, 10.193], [6.803, 7.678, 8.52], [1.872, 5.429, 5.693], [10.202, 9.527, 9.151], [5.679, 7.827, 7.35], [4.578, 0.011, 11.614], [5.149, 3.364, 6.42], [10.038, 2.383, 6.026], [9.385, 9.998, 7.87], [8.171, 4.303, 7.848], [5.798, 0.552, 6.865], [3.931, 2.12, 10.072], [9.48, 3.697, 8.596], [8.848, 3.365, 5.486], [6.067, 9.954, 13.783], [4.233, 8.568, 7.155], [7.776, 9.288, 10.806], [9.227, 2.914, 9.968], [7.244, 10.468, 6.485], [8.555, 5.945, 5.716], [9.135, 7.288, 6.435], [1.038, 6.655, 12.189], [5.292, 2.344, 9.227], [8.223, 7.359, 7.794], [0.26, 7.228, 6.613], [1.817, 6.752, 6.648], [8.934, 8.699, 5.634], [1.476, 2.551, 12.973], [1.185, 1.182, 23.835], [2.734, 6.672, 18.832], [3.78, 2.933, 22.75], [10.554, 8.018, 20.115], [9.028, 6.432, 22.727], [1.33, 3.107, 20.221], [2.663, 4.681, 22.455], [9.868, 1.733, 18.391], [7.908, 4.683, 22.443], [2.977, 9.894, 18.326], [5.15, 2.937, 24.224], [7.592, 9.927, 24.26], [6.444, 1.181, 23.847], [1.758, 0.58, 19.234], [3.78, 6.434, 22.748], [8.25, 3.048, 18.587], [9.026, 9.932, 22.726], [2.337, 2.93, 24.272], [1.64, 6.142, 17.228], [1.273, 6.233, 20.165], [10.504, 7.651, 15.447], [6.445, 4.682, 23.844], [10.395, 2.932, 24.202], [1.189, 4.68, 23.837], [10.137, 0.263, 15.38], [6.588, 9.954, 20.279], [4.542, 2.931, 20.546], [5.19, 1.189, 22.265], [5.19, 8.183, 22.264], [7.594, 6.432, 24.258], [2.335, 6.433, 24.264], [4.516, 0.691, 18.208], [7.909, 8.182, 22.44], [10.437, 1.186, 22.246], [2.309, 9.706, 16.452], [9.164, 3.002, 20.575], [10.438, 8.186, 22.247], [9.201, 6.417, 20.622], [5.569, 3.574, 16.69], [6.446, 8.18, 23.842], [10.106, 6.223, 16.789], [7.593, 2.934, 24.26], [1.189, 8.183, 23.835], [4.119, 5.052, 18.42], [3.778, 9.936, 22.747], [5.149, 9.936, 24.219], [4.219, 5.608, 15.82], [2.334, 9.933, 24.268], [5.459, 8.251, 20.094], [1.69, 8.442, 19.101], [5.267, 1.038, 20.074], [9.666, 9.899, 20.416], [10.396, 6.434, 24.202], [5.149, 6.434, 24.224], [9.605, 4.767, 18.475], [7.868, 6.375, 18.94], [3.938, 6.434, 20.588], [5.233, 4.814, 20.165], [6.457, 6.487, 20.471], [10.63, 4.601, 20.226], [9.026, 2.933, 22.727], [0.301, 1.403, 20.122], [2.662, 1.185, 22.452], [10.437, 4.681, 22.249], [8.035, 6.096, 16.828], [2.664, 8.186, 22.454], [5.188, 4.687, 22.264], [4.018, 9.902, 20.541], [10.393, 9.938, 24.201], [7.908, 1.182, 22.449], [10.408, 4.652, 15.603], [0.896, 9.363, 15.139], [2.079, 4.96, 15.051], [9.583, 7.61, 18.411], [4.65, 7.789, 15.252], [7.908, 8.562, 14.058], [6.838, 1.689, 18.89], [7.135, 4.83, 15.201], [6.053, 1.447, 16.552], [5.577, 6.691, 11.635], [1.452, 2.495, 14.536], [6.447, 6.959, 14.267], [2.851, 3.56, 16.572], [6.906, 4.508, 19.061], [8.132, 9.924, 18.552], [6.838, 8.033, 18.553], [4.142, 8.118, 18.462], [10.399, 2.295, 16.219], [8.208, 2.778, 16.604]]}, "notes_on_the_results": {"known_limit": "Where our DFT code holds a lanthanide's 4f shell in the core, it uses pslibrary's PAW files with an added f projector. That projector was set by agreement with VASP, so a repeat in VASP isn't wholly independent. "}, "run_times": ["melt and quench of 2 cells with the learned potential PET-MAD, 64 runs (161 atoms): 2,015 to 6,331 s each on 4 vCPUs (AMD EPYC, Intel Xeon).", "r²SCAN relaxation in our DFT code, 127 runs (161 atoms): 126 to 974 s each on 16 vCPUs (AMD EPYC, Intel Xeon).", "HSE06 single point in our DFT code, 4 runs (161 atoms): 677 to 1,255 s each on 16 vCPUs (AMD EPYC, Intel Xeon)."]}